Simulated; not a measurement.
{"material": "amorphous SiO₂/largely crystalline HfO₂ with an oxide layer of 75% La and 25% Tl", "family": "dipole layers between amorphous silica and largely crystalline hafnia", "design": {"dopant": "Tl", "codopant": "La", "share": 75}, "added_cations_1e14_per_cm2": {"La": 5.44, "Tl": 1.81}, "method": "Learned potentials made this structure. NEP89 quenched the two films, and PET-MAD relaxed them, and then, with every mass set to 25 u, melted the middle of the stack at 5000 K, held it at 3200 K for 4.5 ps, cooled it to 1400 K in 9 ps and then to 100 K, and relaxed it. r²SCAN at 500 eV (PAW, Γ point, dipole correction) then relaxed it for up to 12 steps, towards 0.12 eV/Å. Atoms tagged 0 stayed where the potentials put them, and those tagged 2 moved as one body. The undoped stacks' and crystalline oxides' values were calculated beforehand in the DFT code, with the same PAW files. A threshold shift is the vacuum step of a blank, which is the same stack with a layer of HfO₂, less this stack's.", "check_against_measurements": "This method missed its check: for six elements, differences between mean shifts were 0.32 V off, where 0.25 was allowed and predicting no change gives 0.44. That supports a large change's direction, and not its size. The other quantities are unchecked. No measured shift was compared for Tl.", "limits": "There is no silicon channel, gate metal or fixed charge, and the layer was put at the interface by hand. The potentials have no explicit long-range electrostatics. PET-MAD's energies favour large dipoles more than r²SCAN's do, so it probably exaggerates differences between layers. The slab's free faces can set its gap. The melt's height is fixed by an assumed volume for each oxide, which the added thickness mostly repeats.", "note": "This is one small glass. Its step scatters from glass to glass by 0.6 to 1.2 V, depending on the layer, so only the mean of many is a prediction. A state's shares are as the DFT code divides it among the atoms, and another division would give other shares.", "zero_of_the_shifts": "The blank only adds HfO₂ to HfO₂, which should shift nothing, yet its vacuum step lies 0.26 ± 0.05 V from that of the stack with no layer, for an unknown cause. So the zero of these shifts is unsure by about that much, and those from the blank were mostly more negative than the measured ones.", "threshold_shift_of_all_cells_V": {"mean": -0.825, "standard_error": 0.069, "cells": 127, "mean_from_the_stack_with_no_layer": -0.556}, "r2SCAN": {"vacuum_step_hafnia_less_silica_eV": -0.258, "slab_gap_eV": 3.654, "highest_filled_state_shares": {"Si": 0.0, "O": 0.65, "Hf": 0.02, "La": 0.04, "Tl": 0.29}, "lowest_empty_state_shares": {"Si": 0.01, "O": 0.35, "Hf": 0.06, "La": 0.23, "Tl": 0.35}, "threshold_shift_V": -1.764, "largest_force_left_eV_per_angstrom": 0.073, "dopants": {"La": {"effective_coordination_number": 4.51, "oxygen_bond_angstrom": 2.378, "share_of_its_oxygens_on_Si": 0.45, "share_of_its_oxygens_on_Hf": 0.5}, "Tl": {"effective_coordination_number": 2.93, "oxygen_bond_angstrom": 2.461, "share_of_its_oxygens_on_Si": 0.17, "share_of_its_oxygens_on_Hf": 0.83}}, "Si_O_Si_bridges": 43, "oxygens_on_one_Si": 10, "O_O_bonds": 0}, "structure_from_the_learned_potentials": {"cell_angstrom": [10.5, 10.5, 30.0], "elements": "Si O Si O Si O Si Si O O O Si O Si O O O Si O O O O Si O Si O O O O Si O O O O O O Si Si Si Si Si O O O O O Si O O O O O O O O O Si O O O Si Si O O O Si O Si O O Si Si O O Hf Hf O O Hf O Hf O O O O Hf Hf O Hf O Hf O O Hf O O O O O Hf O Hf O O O O Hf O O O O Hf O O Hf O O Hf Hf O O Hf O Hf Hf O Hf O O O Hf O O O Hf O O O O O O Hf Hf O O O O La La La La O O O La O O La O Tl O Tl", "tags": "010100001111110111111101100110010010111010000111100000100001010011010010121221122121122112221112211121211111221211112211122212121221221222121222111111111111111111", "positions_angstrom": [[3.743, 9.258, 7.574], [4.938, 4.432, 10.791], [0.996, 9.025, 6.733], [8.798, 4.434, 13.009], [5.669, 6.847, 7.741], [3.729, 0.395, 7.788], [1.188, 6.043, 6.414], [9.689, 3.949, 6.182], [4.774, 5.732, 13.671], [1.245, 10.416, 10.23], [8.811, 9.196, 15.309], [7.633, 1.224, 10.458], [1.425, 7.809, 10.702], [1.306, 3.692, 10.707], [6.398, 7.084, 9.166], [8.507, 1.915, 13.733], [3.816, 3.18, 13.782], [6.97, 9.159, 11.579], [0.195, 4.775, 10.298], [5.077, 3.984, 15.77], [6.596, 0.158, 11.1], [2.478, 7.137, 12.881], [3.985, 4.706, 6.535], [10.272, 6.582, 12.412], [2.805, 2.512, 12.718], [5.349, 4.508, 5.609], [6.988, 3.467, 7.443], [7.734, 6.159, 11.409], [3.656, 2.147, 11.344], [10.188, 5.199, 8.848], [9.614, 4.097, 7.81], [7.58, 2.626, 11.297], [8.946, 6.193, 9.132], [3.477, 3.138, 6.773], [1.321, 9.918, 18.571], [4.702, 2.614, 8.855], [8.766, 6.023, 12.695], [7.825, 3.085, 12.886], [4.055, 3.248, 10.194], [4.295, 1.884, 7.471], [7.806, 8.45, 14.272], [2.595, 9.152, 6.425], [4.532, 5.652, 7.785], [8.241, 4.316, 5.477], [0.747, 9.041, 8.344], [2.591, 3.892, 9.731], [1.021, 7.665, 12.334], [9.147, 0.605, 10.753], [6.409, 3.59, 13.509], [8.18, 1.117, 6.439], [0.695, 7.567, 6.066], [9.844, 1.242, 8.448], [0.072, 10.287, 6.245], [0.232, 5.026, 5.596], [0.584, 2.288, 10.525], [2.716, 5.594, 6.01], [6.854, 4.629, 6.291], [5.634, 1.477, 6.658], [7.288, 1.22, 8.849], [8.084, 6.858, 13.938], [9.772, 1.103, 6.797], [5.045, 4.191, 14.139], [5.046, 8.304, 7.238], [3.22, 8.6, 8.968], [7.974, 8.51, 10.425], [7.825, 6.962, 9.993], [6.85, 6.189, 6.801], [1.7, 8.967, 9.625], [0.929, 5.877, 8.025], [10.278, 2.436, 5.998], [10.496, 0.937, 9.913], [7.044, 1.832, 7.353], [9.353, 1.097, 20.77], [3.104, 3.009, 22.51], [0.397, 2.098, 17.443], [1.856, 6.501, 24.097], [5.959, 4.756, 24.521], [2.581, 8.701, 16.032], [2.425, 9.803, 20.295], [0.709, 4.752, 24.523], [1.856, 3.003, 24.097], [7.2, 3.682, 20.124], [8.354, 3.003, 22.511], [6.316, 8.695, 14.859], [9.003, 2.615, 18.142], [9.768, 8.251, 22.993], [7.106, 3.004, 24.097], [1.86, 7.724, 20.081], [5.865, 2.21, 19.761], [0.712, 8.252, 24.517], [4.518, 8.255, 22.992], [5.633, 10.005, 22.707], [1.993, 5.055, 20.304], [9.247, 2.976, 20.09], [4.395, 1.537, 20.911], [0.711, 1.254, 24.52], [8.353, 6.507, 22.51], [0.21, 3.52, 16.183], [1.933, 1.354, 13.332], [5.537, 8.986, 19.482], [3.152, 4.757, 24.469], [3.428, 6.439, 20.447], [0.382, 6.5, 22.707], [3.818, 10.074, 18.854], [10.087, 6.44, 18.458], [9.813, 8.236, 20.848], [8.527, 9.73, 20.243], [2.46, 1.978, 17.312], [0.384, 3.004, 22.706], [3.102, 10.003, 22.509], [8.78, 9.684, 18.294], [9.769, 4.752, 22.994], [0.742, 2.944, 19.33], [6.654, 0.205, 19.871], [4.401, 2.498, 16.94], [4.415, 0.637, 16.179], [8.403, 1.257, 24.468], [1.855, 10.002, 24.094], [2.669, 10.384, 17.085], [1.837, 1.116, 20.714], [7.115, 7.964, 20.285], [9.769, 1.254, 22.993], [5.96, 1.254, 24.522], [7.104, 6.504, 24.096], [2.601, 2.873, 20.365], [3.153, 8.254, 24.467], [0.245, 6.46, 20.243], [3.152, 1.256, 24.462], [6.12, 1.945, 17.786], [8.4, 4.755, 24.465], [4.518, 4.755, 22.994], [4.814, 4.951, 20.895], [8.404, 8.254, 24.469], [8.352, 10.005, 22.511], [6.633, 5.88, 20.086], [5.632, 3.004, 22.708], [3.103, 6.504, 22.51], [5.961, 8.257, 24.52], [4.983, 6.812, 19.179], [0.38, 10.003, 22.707], [4.157, 8.418, 20.924], [4.52, 1.254, 22.991], [7.106, 10.004, 24.098], [5.632, 6.506, 22.706], [5.629, 8.307, 11.919], [7.956, 9.28, 12.876], [9.69, 4.819, 20.866], [9.016, 5.009, 16.79], [4.33, 6.446, 11.363], [7.055, 10.47, 16.687], [10.448, 8.448, 17.01], [7.206, 5.687, 18.265], [1.835, 3.808, 12.233], [5.96, 8.866, 17.597], [4.081, 8.124, 14.448], [0.612, 0.41, 16.235], [0.607, 9.022, 13.027], [10.369, 0.477, 13.866], [4.134, 3.111, 18.93], [5.502, 6.514, 16.844], [10.238, 6.504, 15.798], [1.682, 5.256, 15.137]]}, "structure_after_r2SCAN": {"cell_angstrom": [10.5, 10.5, 30.0], "elements": "Si O Si O Si O Si Si O O O Si O Si O O O Si O O O O Si O Si O O O O Si O O O O O O Si Si Si Si Si O O O O O Si O O O O O O O O O Si O O O Si Si O O O Si O Si O O Si Si O O Hf Hf O O Hf O Hf O O O O Hf Hf O Hf O Hf O O Hf O O O O O Hf O Hf O O O O Hf O O O O Hf O O Hf O O Hf Hf O O Hf O Hf Hf O Hf O O O Hf O O O Hf O O O O O O Hf Hf O O O O La La La La O O O La O O La O Tl O Tl", "tags": "010100001111110111111101100110010010111010000111100000100001010011010010121221122121122112221112211121211111221211112211122212121221221222121222111111111111111111", "positions_angstrom": [[3.743, 9.258, 7.574], [5.002, 4.402, 10.77], [0.996, 9.025, 6.733], [8.875, 4.418, 12.953], [5.669, 6.847, 7.741], [3.729, 0.395, 7.788], [1.188, 6.043, 6.414], [9.689, 3.949, 6.182], [4.904, 5.666, 13.632], [1.292, 10.434, 10.2], [8.966, 9.149, 15.251], [7.68, 1.213, 10.447], [1.431, 7.813, 10.689], [1.327, 3.696, 10.708], [6.398, 7.084, 9.166], [8.632, 1.894, 13.667], [3.896, 3.158, 13.717], [7.025, 9.161, 11.568], [0.21, 4.771, 10.289], [5.219, 3.851, 15.707], [6.641, 0.17, 11.122], [2.56, 7.066, 12.822], [3.985, 4.706, 6.535], [10.334, 6.565, 12.361], [2.851, 2.493, 12.693], [5.349, 4.508, 5.609], [6.988, 3.467, 7.443], [7.772, 6.183, 11.413], [3.673, 2.125, 11.307], [10.188, 5.199, 8.848], [9.614, 4.097, 7.81], [7.682, 2.632, 11.239], [8.946, 6.193, 9.132], [3.477, 3.138, 6.773], [1.551, 9.658, 18.527], [4.702, 2.614, 8.855], [8.841, 6.008, 12.672], [7.933, 3.057, 12.833], [4.075, 3.249, 10.195], [4.295, 1.884, 7.471], [7.928, 8.426, 14.23], [2.595, 9.152, 6.425], [4.532, 5.652, 7.785], [8.241, 4.316, 5.477], [0.747, 9.041, 8.344], [2.622, 3.926, 9.748], [1.099, 7.622, 12.328], [9.184, 0.567, 10.728], [6.499, 3.512, 13.438], [8.18, 1.117, 6.439], [0.695, 7.567, 6.066], [9.844, 1.242, 8.448], [0.072, 10.287, 6.245], [0.232, 5.026, 5.596], [0.609, 2.295, 10.482], [2.716, 5.594, 6.01], [6.854, 4.629, 6.291], [5.634, 1.477, 6.658], [7.288, 1.22, 8.849], [8.176, 6.829, 13.924], [9.772, 1.103, 6.797], [5.154, 4.122, 14.091], [5.046, 8.304, 7.238], [3.22, 8.6, 8.968], [7.987, 8.526, 10.368], [7.835, 6.968, 9.993], [6.85, 6.189, 6.801], [1.708, 8.966, 9.626], [0.929, 5.877, 8.025], [10.278, 2.436, 5.998], [10.524, 0.934, 9.904], [7.044, 1.832, 7.353], [9.578, 0.868, 20.695], [3.346, 2.764, 22.428], [0.615, 1.965, 17.376], [2.098, 6.256, 24.014], [6.201, 4.511, 24.438], [2.746, 8.565, 15.992], [2.658, 9.553, 20.245], [0.951, 4.507, 24.441], [2.098, 2.759, 24.014], [7.423, 3.476, 20.05], [8.596, 2.758, 22.428], [6.454, 8.694, 14.827], [9.217, 2.402, 18.065], [10.01, 8.007, 22.91], [7.348, 2.759, 24.015], [2.105, 7.476, 20.034], [6.085, 2.019, 19.68], [0.954, 8.007, 24.435], [4.76, 8.011, 22.91], [5.875, 9.76, 22.625], [2.231, 4.809, 20.226], [9.47, 2.748, 20.018], [4.644, 1.3, 20.833], [0.953, 1.009, 24.437], [8.595, 6.262, 22.428], [0.456, 3.392, 16.115], [2.02, 1.314, 13.317], [5.762, 8.764, 19.428], [3.394, 4.512, 24.386], [3.669, 6.187, 20.363], [0.624, 6.255, 22.625], [4.048, 9.866, 18.81], [10.415, 6.232, 18.335], [10.049, 8.003, 20.76], [8.754, 9.501, 20.183], [2.674, 1.794, 17.288], [0.626, 2.759, 22.624], [3.344, 9.758, 22.427], [9.026, 9.477, 18.239], [10.011, 4.507, 22.911], [0.952, 2.722, 19.286], [6.883, 0.003, 19.716], [4.605, 2.333, 16.872], [4.623, 0.463, 16.155], [8.645, 1.012, 24.386], [2.097, 9.757, 24.012], [2.882, 10.225, 17.087], [2.074, 0.875, 20.643], [7.35, 7.772, 20.236], [10.011, 1.01, 22.91], [6.202, 1.009, 24.44], [7.346, 6.26, 24.013], [2.828, 2.631, 20.306], [3.395, 8.009, 24.385], [0.488, 6.229, 20.148], [3.394, 1.011, 24.38], [6.356, 1.845, 17.686], [8.642, 4.51, 24.383], [4.76, 4.51, 22.911], [5.053, 4.701, 20.824], [8.646, 8.01, 24.386], [8.594, 9.761, 22.429], [6.88, 5.665, 20.028], [5.874, 2.76, 22.626], [3.345, 6.26, 22.428], [6.203, 8.012, 24.437], [5.239, 6.573, 19.107], [0.622, 9.758, 22.624], [4.391, 8.169, 20.851], [4.762, 1.009, 22.909], [7.348, 9.759, 24.015], [5.874, 6.261, 22.623], [5.691, 8.306, 11.913], [8.062, 9.239, 12.824], [9.922, 4.596, 20.776], [9.243, 4.861, 16.69], [4.409, 6.411, 11.37], [7.276, 10.338, 16.754], [10.662, 8.304, 16.917], [7.524, 5.52, 18.232], [1.849, 3.768, 12.235], [6.183, 8.641, 17.552], [4.251, 8.09, 14.424], [0.786, 0.268, 16.215], [0.723, 8.973, 13.049], [10.476, 0.43, 13.887], [4.356, 2.898, 18.867], [5.819, 6.361, 16.756], [10.407, 6.391, 15.648], [1.926, 5.224, 15.235]]}, "run_times": ["melt and quench of 2 cells with the learned potential PET-MAD, 64 runs (162 atoms): 4,202 to 8,250 s each on 4 vCPUs (AMD EPYC).", "r²SCAN relaxation, 127 runs (162 atoms): 141 to 1,299 s each on 16 vCPUs (AMD EPYC, Intel Xeon).", "HSE06 single point, 4 runs (162 atoms): 503 to 770 s each on 16 vCPUs (AMD EPYC, Intel Xeon)."]}